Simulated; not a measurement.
{"property": "hyperfine couplings of a paramagnetic defect, as ESR and ENDOR would see them", "host": "α-quartz SiO₂", "formula": "SiO2", "defect": "F on a site of O next to a vacancy of Si", "symbol": "F_O–v_Si", "charge": -2, "spin_S": "1/2", "method": "Every coupling is calculated by DFT, and not measured, in the plane-wave PAW program VASP 6.6.1 (a patched build), with the tensors as in Szász, Hornos, Marsman and Gali (Phys. Rev. B 88, 075202). Each is under its method's name: the screened hybrid HSE06; DD-PBE0, an unscreened hybrid with a share of 1/ε∞ = 0.417 of exact exchange (with ε∞ from r²SCAN in our DFT code); the meta-GGA r²SCAN; or the GGA PBEsol. With less exact exchange a trapped carrier tends to spread further. The cell has 144 sites, on r²SCAN's lattice from our DFT code, with the Γ point alone, a cutoff of 400 eV and the PAW files F, O and Si_GW. The starting structure and the spin came from an earlier search over sites, shapes and spins, in r²SCAN and HSE06 in our DFT code. HSE06 relaxed it at that spin, aiming at forces under 0.05 eV/Å. Each method was then made self-consistent at that one structure and spin, from HSE06's orbitals. The contact term includes VASP's perturbative term for the core's polarisation at F and O, which VASP finds with a GGA's potential in every method. It leaves out the frozen core's polarisation at Si. The calculation is scalar-relativistic, with no spin–orbit coupling, and so has no g shift and no orbital term. It has no vibrations either. Nuclear spins, moments and abundances are from EasySpin's table, after Stone (IAEA INDC(NDS)-0658 and 0650).", "lab_check": "For nuclei other than transition-metal guests' own, the method passed its check against 73 measured couplings of 45 centres: HSE06's median error in a coupling's size was 7%, with 65 within 30%. DD-PBE0's was 7%, r²SCAN's 10% and PBEsol's 19%. HSE06's median error in 16 measured quadrupole couplings' sizes was 8%, and 58 of 71 centres had the point group of their source's model. Signs weren't checked, and many of the measured values were read from abstracts or from others' tables. Another 8 measured centres have no finished calculation.", "known_error": "In tests in HSE06 on a few centres, the largest coupling of the atom with the most spin changed by up to 7% in a cell twice as large (5 centres, in SiC, AlN, Si₃N₄ and HfO₂), by up to 3% with a higher cutoff and finer grids (9 centres), and by under 1% when relaxed further (10). In the first two of those tests, weaker couplings changed by up to 11% and 6%. All of those were at the Γ point. For five more centres in smaller cells of InGaZnO₄, In₂O₃ and ZnO, three of them at a mean-value point, the higher cutoff and finer grids changed none by over 4%. In narrower gaps the spin reaches further, and the errors are larger: for Se⁺ in Si, in PBEsol, 512 sites on a mesh changed the nearest Si's coupling by about 20%, and a weaker one by over a factor of two. Each PAW file was tested on a few small radicals or free ions, against all-electron X2C in PySCF in the same functional, with the coupling's operator by our own code. Each isotope below has VASP's error in a for the worst test with s-like spin, and for the worst with pure p or d spin, whose a comes from polarisation alone, where there was such a test. Those errors are percentages of the all-electron HSE06 value, and a positive one lies on the side away from zero. With p or d spin, much of r²SCAN's and PBEsol's difference from HSE06 in a is this error in the core's treatment, so b and the atoms' spins compare the functionals more fairly. The field gradients weren't tested in that way. Quadrupole couplings of B, Zn, Ga, Ge and In may be somewhat off. Searching 61 defects again, with three times the random moves, found a lower state at 7 of their 183 stable charges (4%).", "definitions": "Couplings are for H = S·A·I, with the state's whole spin S, and include the sign of the isotope's magnetic moment. The isotropic part a is the contact term. The axial part b is half of the dipolar principal value of largest size, so an axial tensor has a + 2b along its axis and a − b across it. At g = 2, 28.0 MHz splits a line by 1 mT. Vzz is the electric field gradient's principal value of largest size, and η is |Vxx − Vyy|/|Vzz|. In the methods other than HSE06, b and Vzz are from the principal values whose axes lie nearest to HSE06's. An atom's spin is the net spin, in electrons, of all the space that is nearer to it than to any other atom, so a vacancy's is shared among its neighbours. The parts by angular momentum are those within its PAW sphere, which misses much of a diffuse orbital and can take in some of a neighbour's. Places are in Å from the defect's middle. They and the axes are in the Cartesian frame of the primitive cell below. A small v is a vacancy.", "notes": ["DD-PBE0 gathers the spin more tightly, and has a force of 0.7 eV/Å at this structure. In a host that screens so weakly HSE06 can still spread a hole too far."], "structure_in_HSE06": {"in_words": "One O lies between the sites, with 2 Si at 1.61 to 1.81 Å. One F lies on a 2-fold site of O, with 1 Si at 1.57 Å. A 2-fold site of O is empty, 1.46 Å from the O and 2.86 Å from the F. A 4-fold site of Si is empty, 2.87 Å from the O and 1.84 Å from the F. The two empty sites are 1.61 Å apart. Those two atoms are 3.49 Å apart. Of the host's other atoms, these have drawn together: Si–Si from 3.06 to 2.49 Å. A host's atom between the sites, with an empty site beside it, has sometimes just swung aside, with its bonds whole.", "atoms_as_element_x_y_z_spin": ["O -0.66 -1.66 0.39 0.00", "F -0.33 1.40 -1.25 0.00", "O 0.86 1.83 1.12 0.64", "Si -1.78 1.07 -1.74 0.00", "Si -1.02 -1.47 1.94 0.00", "O 2.44 0.72 -0.11 0.32", "Si -1.64 -3.18 0.25 0.00", "O -2.07 -2.73 1.87 0.00"]}, "spin_on_all_atoms_by_element": {"HSE06": {"F": 0.0, "O": 0.98, "Si": 0.02}, "DD-PBE0": {"F": 0.0, "O": 0.99, "Si": 0.01}, "r²SCAN": {"F": 0.0, "O": 0.98, "Si": 0.02}, "PBEsol": {"F": 0.0, "O": 0.97, "Si": 0.03}}, "isotopes": {"¹⁹F": {"I": "1/2", "γ/2π_MHz/T": 40.078, "natural_abundance_percent": 100.0, "tests_on_radicals": {"with s-like spin": {"all_electron_a_in_HSE06_MHz": 999, "VASP's_error_percent": {"HSE06": -1, "r²SCAN": 7, "PBEsol": 0}}, "with pure p spin": {"all_electron_a_in_HSE06_MHz": 153, "VASP's_error_percent": {"HSE06": 32, "r²SCAN": 205, "PBEsol": 59}}, "VASP's_error_in_b_in_HSE06_percent": 1}}, "¹⁷O": {"I": "5/2", "γ/2π_MHz/T": -5.774, "Q_barn": -0.0256, "natural_abundance_percent": 0.038, "tests_on_radicals": {"with s-like spin": {"all_electron_a_in_HSE06_MHz": -275, "VASP's_error_percent": {"HSE06": 3, "r²SCAN": 15, "PBEsol": 6}}, "with pure p spin": {"all_electron_a_in_HSE06_MHz": -58.8, "VASP's_error_percent": {"HSE06": 5, "r²SCAN": 69, "PBEsol": 19}}, "VASP's_error_in_b_in_HSE06_percent": 2}}, "²⁹Si": {"I": "1/2", "γ/2π_MHz/T": -8.465, "natural_abundance_percent": 4.6832, "tests_on_radicals": {"with s-like spin": {"all_electron_a_in_HSE06_MHz": -416, "VASP's_error_percent": {"HSE06": 1, "r²SCAN": -5, "PBEsol": 2}}, "with pure p spin": {"all_electron_a_in_HSE06_MHz": -145, "VASP's_error_percent": {"HSE06": 3, "r²SCAN": -15, "PBEsol": 8}}, "VASP's_error_in_b_in_HSE06_percent": -1}}}, "about_the_shells": "No symmetry was imposed on the runs. The approximate point group has those of the crystal's operations that keep the nearby atoms within 0.07 Å (0.2 Å in a flexible network, if its bonds match), and the main spins and their couplings within 15%, in HSE06 or on a mesh if one was run. Spins and tensors are averaged over it, since the supercell and its k-point often have less symmetry than the defect. Where they split like nuclei by more than that, the group found is too low. A shell is the nuclei of one element that lie about as far from the defect's middle and whose principal values match within about 5% of the largest, by symmetry or by chance. Its values are their mean, and its place, neighbours and axis are those of one of them. Only the defect's own atoms, those with the most spin and the most strongly coupled are given, and none that lies nearly as close to the defect's image in the next cell. The values are for one frozen structure, whose spin can be gathered on fewer atoms than ESR finds. A real centre that hops or tunnels between like distortions shows their average, and one on another of the host's sites may differ.", "approximate_point_group": "C1", "shells": [{"nucleus": "¹⁹F", "count": 1, "role": "the defect's own", "place_Å": "-0.33 1.40 -1.25", "from_the_nearest_atom_with_the_most_spin_Å": 2.68, "neighbours": "1 Si at 1.57 Å", "spin_on_each_atom": {"HSE06": -0.002, "DD-PBE0": -0.002, "r²SCAN": -0.002, "PBEsol": -0.002}, "isotropic_a_MHz": {"HSE06": -12.1, "DD-PBE0": -12.8, "r²SCAN": -14.5, "PBEsol": -10.2}, "core's_part_of_a_in_HSE06_MHz": 0.31, "axial_b_MHz": {"HSE06": 2.36, "DD-PBE0": 2.49, "r²SCAN": 2.2, "PBEsol": 2.3}, "principal_values_in_HSE06_MHz": [-14.8, -14.1, -7.37], "axis_of_b_in_HSE06": "0.59 0.08 0.80"}, {"nucleus": "¹⁷O", "count": 1, "role": "the defect's own", "place_Å": "-0.66 -1.66 0.39", "from_the_nearest_atom_with_the_most_spin_Å": 3.88, "neighbours": "2 Si at 1.61 to 1.81 Å", "spin_on_each_atom": {"HSE06": 0.0, "DD-PBE0": 0.0, "r²SCAN": 0.0, "PBEsol": 0.0}, "isotropic_a_MHz": {"HSE06": 0.07, "DD-PBE0": 0.07, "r²SCAN": 0.1, "PBEsol": 0.03}, "core's_part_of_a_in_HSE06_MHz": -0.01, "axial_b_MHz": {"HSE06": -0.14, "DD-PBE0": -0.15, "r²SCAN": -0.14, "PBEsol": -0.14}, "principal_values_in_HSE06_MHz": [0.23, -0.21, 0.19], "axis_of_b_in_HSE06": "0.52 0.85 0.09", "quadrupole_coupling_eQVzz/h_MHz": {"HSE06": -4.15, "DD-PBE0": -4.21, "r²SCAN": -4.0, "PBEsol": -3.98}, "η_in_HSE06": 0.41}, {"nucleus": "¹⁷O", "count": 1, "role": "the one with the most spin in HSE06", "place_Å": "0.86 1.83 1.12", "neighbours": "1 Si at 1.60 Å", "spin_on_each_atom": {"HSE06": 0.645, "DD-PBE0": 0.726, "r²SCAN": 0.615, "PBEsol": 0.565}, "spin_in_its_sphere_in_HSE06": {"s": 0.013, "p": 0.527}, "isotropic_a_MHz": {"HSE06": -73.5, "DD-PBE0": -87.4, "r²SCAN": -106, "PBEsol": -53.5}, "core's_part_of_a_in_HSE06_MHz": 83.7, "axial_b_MHz": {"HSE06": -99.5, "DD-PBE0": -112, "r²SCAN": -95.1, "PBEsol": -84.6}, "principal_values_in_HSE06_MHz": [-272, 27.3, 24.7], "axis_of_b_in_HSE06": "0.72 -0.42 -0.55", "quadrupole_coupling_eQVzz/h_MHz": {"HSE06": -10.2, "DD-PBE0": -11.8, "r²SCAN": -9.52, "PBEsol": -8.44}, "η_in_HSE06": 0.62}, {"nucleus": "¹⁷O", "count": 1, "place_Å": "2.44 0.72 -0.11", "from_the_nearest_atom_with_the_most_spin_Å": 2.29, "neighbours": "1 Si at 1.58 Å", "spin_on_each_atom": {"HSE06": 0.316, "DD-PBE0": 0.25, "r²SCAN": 0.337, "PBEsol": 0.363}, "spin_in_its_sphere_in_HSE06": {"s": 0.017, "p": 0.265}, "isotropic_a_MHz": {"HSE06": -121, "DD-PBE0": -127, "r²SCAN": -133, "PBEsol": -104}, "core's_part_of_a_in_HSE06_MHz": 40.7, "axial_b_MHz": {"HSE06": -49.3, "DD-PBE0": -40.3, "r²SCAN": -51.7, "PBEsol": -53.5}, "principal_values_in_HSE06_MHz": [-219, -71.6, -70.9], "axis_of_b_in_HSE06": "-0.64 0.69 0.34", "quadrupole_coupling_eQVzz/h_MHz": {"HSE06": -5.73, "DD-PBE0": -4.84, "r²SCAN": -5.87, "PBEsol": -6.2}, "η_in_HSE06": 0.72}, {"nucleus": "²⁹Si", "count": 1, "place_Å": "1.79 2.95 1.79", "from_the_nearest_atom_with_the_most_spin_Å": 1.6, "neighbours": "4 O at 1.60 to 1.65 Å", "spin_on_each_atom": {"HSE06": 0.004, "DD-PBE0": 0.002, "r²SCAN": 0.003, "PBEsol": 0.008}, "spin_in_its_sphere_in_HSE06": {"s": -0.004, "p": -0.003, "d": 0.007}, "isotropic_a_MHz": {"HSE06": 34.1, "DD-PBE0": 40.3, "r²SCAN": 33.2, "PBEsol": 29.1}, "axial_b_MHz": {"HSE06": -1.69, "DD-PBE0": -1.71, "r²SCAN": -1.75, "PBEsol": -1.95}, "principal_values_in_HSE06_MHz": [37.2, 34.4, 30.7]}, {"nucleus": "¹⁷O", "count": 1, "place_Å": "0.82 4.09 2.50", "from_the_nearest_atom_with_the_most_spin_Å": 2.64, "neighbours": "2 Si at 1.61 to 1.65 Å", "spin_on_each_atom": {"HSE06": 0.013, "DD-PBE0": 0.013, "r²SCAN": 0.016, "PBEsol": 0.018}, "spin_in_its_sphere_in_HSE06": {"s": 0.002, "p": 0.011}, "isotropic_a_MHz": {"HSE06": -13.8, "DD-PBE0": -13.9, "r²SCAN": -16.1, "PBEsol": -15.7}, "core's_part_of_a_in_HSE06_MHz": 1.54, "axial_b_MHz": {"HSE06": -2.45, "DD-PBE0": -2.44, "r²SCAN": -2.78, "PBEsol": -2.82}, "principal_values_in_HSE06_MHz": [-18.7, -11.4, -11.2], "axis_of_b_in_HSE06": "0.36 0.87 0.35", "quadrupole_coupling_eQVzz/h_MHz": {"HSE06": -5.68, "DD-PBE0": -5.83, "r²SCAN": -5.41, "PBEsol": -5.35}, "η_in_HSE06": 0.17}, {"nucleus": "²⁹Si", "count": 1, "place_Å": "3.17 1.08 -1.45", "from_the_nearest_atom_with_the_most_spin_Å": 3.54, "neighbours": "4 O at 1.58 to 1.66 Å", "spin_on_each_atom": {"HSE06": 0.013, "DD-PBE0": 0.009, "r²SCAN": 0.013, "PBEsol": 0.018}, "spin_in_its_sphere_in_HSE06": {"s": 0.001, "p": 0.005, "d": 0.007}, "isotropic_a_MHz": {"HSE06": -6.54, "DD-PBE0": -5.32, "r²SCAN": -6.32, "PBEsol": -8.32}, "axial_b_MHz": {"HSE06": -4.18, "DD-PBE0": -3.53, "r²SCAN": -4.49, "PBEsol": -4.72}, "principal_values_in_HSE06_MHz": [-14.9, -2.6, -2.11], "axis_of_b_in_HSE06": "-0.17 -0.68 0.72"}, {"nucleus": "²⁹Si", "count": 1, "place_Å": "0.77 5.28 3.57", "from_the_nearest_atom_with_the_most_spin_Å": 4.23, "neighbours": "4 O at 1.61 to 1.62 Å", "spin_on_each_atom": {"HSE06": 0.001, "DD-PBE0": 0.001, "r²SCAN": 0.002, "PBEsol": 0.002}, "spin_in_its_sphere_in_HSE06": {"p": 0.001}, "isotropic_a_MHz": {"HSE06": -3.78, "DD-PBE0": -3.42, "r²SCAN": -4.64, "PBEsol": -5.42}, "axial_b_MHz": {"HSE06": -0.52, "DD-PBE0": -0.52, "r²SCAN": -0.57, "PBEsol": -0.59}, "principal_values_in_HSE06_MHz": [-4.83, -3.28, -3.23], "axis_of_b_in_HSE06": "-0.19 0.69 0.70"}], "agreement_between_methods": {"about": "Each is against HSE06. The overlap is 1 − Σ|s − s′|/Σ(|s| + |s′|) over all atoms, and is 1 where their spins are the same. The counts and the mean are over the shells above that have a principal value of 5 MHz or more in HSE06, and the mean is of the changes' sizes, in the principal value whose axis lies nearest to that of HSE06's largest.", "DD-PBE0": {"overlap_of_the_atoms'_spins": 0.92, "shells_with_the_same_sign_of_a": "6 of 6", "same_strongest_shell": true, "mean_change_in_the_largest_principal_value_percent": 10}, "r²SCAN": {"overlap_of_the_atoms'_spins": 0.97, "shells_with_the_same_sign_of_a": "6 of 6", "same_strongest_shell": true, "mean_change_in_the_largest_principal_value_percent": 9}, "PBEsol": {"overlap_of_the_atoms'_spins": 0.92, "shells_with_the_same_sign_of_a": "6 of 6", "same_strongest_shell": true, "mean_change_in_the_largest_principal_value_percent": 13}}, "host_crystal": {"space_group": "P3_221", "primitive_cell_Å": ["4.9192 0.0000 0.0000", "-2.4596 4.2602 0.0000", "0.0000 0.0000 5.4160"], "supercell_matrix": [[-2, 1, 0], [-2, -3, 0], [2, 1, 2]], "nearest_image_Å": 13}, "run_times": ["a rough start in PBEsol or PBEsol+U, an HSE06 relaxation, and the couplings in HSE06 and then in the three other methods, in VASP (143 atoms): 5,863 s on 16 vCPUs (AMD EPYC)."]}